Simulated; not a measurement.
{"formula": "Sr5Rh14B10", "space_group": "Fmmm", "property": "orbital make-up of the electronic states", "method": {"name": "r²SCAN, with Löwdin's projections of the states", "program": "our DFT code", "known_error": "In our tests on 61 crystals, our DFT code and VASP agreed within 0.05 eV on a centre and 1 point on a share nine times in ten, but another choice of orbitals often changes a share by 10 to 60% of itself, and typically moves a centre by 0.1 eV, or by 0.3 for an early metal's d and 0.7 for a metal's p."}, "notes": ["Our DFT code projects the states on free atoms' orbitals, made orthogonal by Löwdin's method, and our own script averages over energy, so counts and shares are approximate.", "A shell's centre is the mean energy of the middle 80% of its filled states, over all its element's atoms, and its marks are the means around their 10% and 90% points. Its count includes its share of the bonds, so a formally empty shell has one too.", "Energies are from the Fermi level, and states are counted down to −12 eV, or −17 for B 2p. A shell may have gaps between its marks, so its centre is a mean and needn't be a level. Weight in a distant band can pull a mark far out, and the centre too.", "Densities of states are of both spins, and are converged to about 5%, except beside narrow peaks and in dips. Those at the Fermi level are averaged over about 0.1 eV, so beside a steep edge they take in its tail.", "The rest of the states lies in shells that aren't named, such as most elements' outer s, or in no orbital, as between the atoms. Most metals' empty p shells aren't projected on, so their neighbours' counts and shares take in part of that weight.", "The empty d shell of Sr is projected on for the shares, and not for the counts.", "The d shell of Sr is wide enough to take in part of the neighbours' states, so its weight at the Fermi level can be too high."], "values": {"filled_shells": {"Rh 4d": {"electrons_per_atom": 8.3, "centre_eV": -3.16, "lower_mark_eV": -5.9, "upper_mark_eV": -1.4}, "B 2p": {"electrons_per_atom": 2.4, "centre_eV": -4.1, "lower_mark_eV": -6.2, "upper_mark_eV": -1.2}}, "states_at_the_fermi_level_per_eV_per_atom": 0.18, "mean_states_per_eV_per_atom_in_ranges_from_the_fermi_level": {"−1.5 to 0 eV": 0.44, "−0.3 to 0 eV": 0.21, "0 to 0.3 eV": 0.22, "0 to 1.5 eV": 0.34}, "shares_at_the_fermi_level_percent": {"Rh 4d": 53, "B 2p": 26, "Sr 4d": 9, "the rest": 12}, "states_at_the_fermi_level_per_eV_per_atom_of_its_element": {"Sr 4d": 0.089, "Rh 4d": 0.2, "B 2p": 0.13}}, "structure": {"cell": {"a": 5.607, "b": 9.872, "c": 28.833}, "sites": [["Sr", "4a", 0, 0, 0], ["Sr", "8i", 0, 0, 0.1044], ["Sr", "8i", 0, 0, 0.2111], ["Rh", "8f", 0.25, 0.25, 0.25], ["Rh", "8i", 0, 0, 0.3474], ["Rh", "8i", 0, 0, 0.4495], ["Rh", "16j", 0.25, 0.25, 0.0507], ["Rh", "16j", 0.25, 0.25, 0.1515], ["B", "8h", 0, 0.3339, 0], ["B", "16m", 0, 0.1653, 0.3989], ["B", "16m", 0, 0.1659, 0.2983]], "relaxed_in": "r²SCAN", "starting_structure": "a measured one from the Crystallography Open Database"}, "ground_state": {"method": "r²SCAN", "program": "our DFT code", "energy_above_hull_meV_per_atom": 0, "magnetic_order": "none"}, "notes_on_the_results": {"notes": ["Within 1.5 eV of the Fermi level the density of states, per eV and atom and averaged over about 0.1 eV, is highest (1.22) at the lower end of that range. Within 1.5 eV of the Fermi level it is lowest (0.18) at +0.05 eV."]}, "run_times": {"this_property": ["Our DFT code, r²SCAN single point with density of states, 2 runs (29 atoms, 8×8×8 k-mesh, 14×14×14 k-mesh for the density of states): 8.3 to 10 min each on 16 vCPUs (AMD EPYC).", "Of these, the runs added for the analysis of the shells (methods run: r²SCAN) used 2.2 vCPU-hours.", "Of these, the runs added for the analysis of the Fermi level (methods run: r²SCAN) used 2.7 vCPU-hours.", "A calculation may also rest on runs that weren't added for it."]}}